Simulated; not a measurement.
{"film": "amorphous In–Zn oxide (In:Zn = 5:1)", "defect": "one added H", "method": "Plane-wave PAW DFT in VASP 6.6.1, with the potentials In_d, Ga_d_GW, Zn, O and H, at 450 eV, in a periodic amorphous cell of about 72 metal atoms, made self-consistent at the one k-point (¼, ¼, ¼). Each run begins with a rough one in PBEsol, which in a charged cell gives a BRMIX warning, as it starts from neutral atoms. Every run is a single point at a structure that r²SCAN relaxed in our DFT code, in a cell that a learned potential had quenched. A defect's structure is a minimum from a search about one site. It needn't be the lowest there, nor its charge the stable one. The cell has one defect for about 100 O, and a uniform background cancels any charge. Its O are matched to the perfect film's by the least movement, which also names any vacant site, and a distance from the defect is from the nearest of that site and its H. r²SCAN and LAK are meta-GGAs, and HSE06 is a screened hybrid. A quadrupole coupling, as NMR sees it, is C_Q = eQV_zz/h, where V_zz is the largest principal value in size of the electric field gradient at the nucleus, with the atoms at rest and no spin. η is that tensor's asymmetry, from 0 to 1, and near 1 the sign of C_Q means little. Q is 2.85783 for ²H, −25.58 for ¹⁷O, 772 for ¹¹⁵In, 107 for ⁷¹Ga and 122 for ⁶⁷Zn, in mb (Pyykkö, Mol. Phys. 116, 1328, 2018), the last good to 8%. The cores are frozen, so their polarisation is left out. The atoms described are any H, any hydroxyl's O, the nearest metal to any H on metal and, where electrons are trapped, the nearby metal or pair of metals whose spheres gain most s electrons in r²SCAN. Beside an H, those must also match the metals that hold the electrons in our DFT code. If that leaves no O or no metal, the most changed one is added, which is that within 4 Å whose 1s level the defect moves most, up or down. In, Ga and Zn count as bonded to O within 2.65, 2.35 and 2.5 Å, and to H within 2.45, 2.2 and 2.25, and H to O within 1.3.", "film's_making": "The film is modelled by 7 cubic, periodic and stoichiometric cells of 174 atoms, with no surface and no hydrogen of their own. A learned potential cooled each from a melt, at 30 K/ps from 1,900 to 700 K, at no pressure. Most compositions were cooled more slowly, but those like this one then tend to crystallise. 1 more of this film's cells was dropped for beginning to crystallise. r²SCAN relaxed the cells to zero pressure, though a cube keeps a shear stress of about 1 GPa, and aged them: it put a vacancy (neutral, and +2) or a proton at each O, or a hydride beside each metal atom, relaxed, undid that and relaxed again, and kept any form that was over 0.04 eV lower with no O–O or metal–metal bond. A wider search can still find lower ones. A sputtered or ALD film isn't made so, and its structure may differ.", "known_errors": "Against PySCF's r²SCAN with all electrons in 11 small molecules, the gradients at In, Ga and Zn were on average 10 to 12% too small with the usual potentials, and 2 to 4% with semicore ones, which free the next s and p shells. With either they were about 4% too small at O, and 3% too large at H. In four cells of amorphous InGaZnO₄, semicore potentials raised In's by 10%, Ga's by 9% and Zn's by 4%. No value here is corrected for that. In five defects' cells with the usual potentials, a cutoff of 600 eV or four k-points moved an element's in r²SCAN by under 1% on average. No larger cell was tried, and no second code has repeated a film.", "lab_check": "Against seven measured couplings of Zn, Ga and O in crystalline oxides and hydroxides, r²SCAN's median miss was 20%, which misses our bar of 15%, LAK's 20% and HSE06's 18%. r²SCAN's were 20 to 26% too small at three Ga, 43% at the one Zn, and up to 17% too large at three O. With semicore potentials, which we tried afterwards, its median miss was 18%. We found none at In or H, or in a film.", "series": "Quadrupole couplings: added H atoms in amorphous In–Zn oxide (In:Zn = 5:1)", "cell": {"name": "cell 3, site 108", "atoms_with_no_defect": "In60 Zn12 O102", "side_Å": 13.24, "film's_density_g/cm³": 6.63}, "charge": "+1", "hydrogen_is": "a hydroxyl", "atoms_within_4_Å_of_the_defect_or_described_below,_by_their_numbers_in_this_cell,_xyz_in_Å": "H 174: 0.00 0.00 0.00; O 130: 0.11 -0.88 0.44; O 134: -0.25 1.59 -0.79; Zn 62: 1.98 -1.27 -0.21; O 95: -1.31 1.14 1.95; In 34: -2.20 1.43 0.07; O 137: 2.14 0.07 -1.64; In 53: -0.53 -0.82 2.53; In 25: 0.79 1.30 -2.63; In 39: -0.55 -3.01 -0.37; O 108: -1.32 -2.23 -2.12; O 133: 1.13 0.44 3.15; O 116: -3.34 -0.37 -0.38; O 165: 1.52 -2.98 -1.09; In 0: 0.68 3.49 -0.38; O 99: -0.25 -3.18 1.67; In 13: 0.65 2.39 2.69; O 114: 3.57 -0.60 0.72; O 91: 0.42 -0.43 -3.83; O 87: -0.40 3.70 1.38", "nuclei": [{"nucleus": "²H of atom 174", "is": "a hydroxyl's H", "neighbours_(and_how_many_O_each_metal_has)": "nearest O at 0.992 and 1.79 Å; its O has Zn at 2.02 Å (4 O), In at 2.18 Å (6 O), In at 2.37 Å (6 O)", "C_Q_MHz": {"r²SCAN": 0.214, "LAK": 0.212, "HSE06": 0.214}, "η": {"r²SCAN": 0.06, "LAK": 0.07, "HSE06": 0.06}}, {"nucleus": "¹⁷O of atom 130", "is": "a hydroxyl's O", "neighbours_(and_how_many_O_each_metal_has)": "Zn at 2.02 Å (4 O), In at 2.18 Å (6 O), In at 2.37 Å (6 O); H at 0.992 Å", "from_the_defect_Å": 0.99, "in_the_perfect_film": "Zn at 1.99 Å (4 O), In at 2.17 Å (6 O), In at 2.22 Å (5 O), In at 2.23 Å (6 O)", "moved_from_there_Å": 0.29, "in_the_perfect_film_in_r²SCAN": {"C_Q_MHz": 1.88, "η": 0.52}, "C_Q_MHz": {"r²SCAN": -4.64, "LAK": -4.86, "HSE06": -4.73}, "η": {"r²SCAN": 0.57, "LAK": 0.46, "HSE06": 0.61}}, {"nucleus": "¹¹⁵In of atom 34", "is": "the most changed metal within 4 Å", "neighbours": "O at 2.06, 2.10, 2.14, 2.17 and 2.50 Å; nearest metal In at 3.15 Å", "from_the_defect_Å": 2.62, "in_the_perfect_film": "O at 2.04, 2.09, 2.12, 2.17 and 2.22 Å; nearest metal Zn at 3.25 Å", "moved_from_there_Å": 0.94, "in_the_perfect_film_in_r²SCAN": {"C_Q_MHz": 243, "η": 0.19}, "C_Q_MHz": {"r²SCAN": 267, "LAK": 263, "HSE06": 281}, "η": {"r²SCAN": 0.97, "LAK": 0.99, "HSE06": 1.0}}], "other_atoms_within_4_Å": {"columns": "the atom (and its neighbours), its distance from the defect in Å, C_Q in MHz in the perfect film in r²SCAN, the same here in r²SCAN, LAK and HSE06, and η here in r²SCAN", "rows": ["O 134 (In3) 1.79 5.07 4.02 3.76 4.26 0.41", "Zn 62 (4 O) 2.36 -14.0 -15.3 -15.5 -16.1 0.56", "O 95 (In4) 2.61 2.44 3.51 3.28 3.74 0.83", "O 137 (In2Zn) 2.70 3.99 4.62 4.25 4.91 0.26", "In 53 (6 O) 2.71 204 193 189 202 0.36", "In 25 (6 O) 3.04 146 138 136 146 0.55", "In 39 (6 O) 3.08 -269 -300 -299 -314 0.27", "O 108 (In3) 3.35 5.42 5.99 5.51 6.33 0.34", "O 133 (In4) 3.38 -1.79 1.74 1.65 1.86 0.99", "O 116 (In4) 3.38 2.23 -2.55 -2.39 -2.67 0.21", "O 165 (In2Zn, was In3Zn) 3.52 -3.08 3.85 3.57 4.11 0.85", "In 0 (5 O) 3.58 191 183 180 193 0.94", "O 99 (In4) 3.60 1.66 1.92 1.85 1.97 0.36", "In 13 (6 O) 3.66 -297 -295 -293 -313 0.43", "O 114 (In3Zn) 3.69 3.77 3.61 3.34 3.79 0.16", "O 91 (In4) 3.87 2.77 2.94 2.68 3.15 0.29", "O 87 (In3) 3.97 -5.26 -5.02 -4.82 -5.24 0.82"]}, "run_times": ["r²SCAN ground state, with core levels and field gradients, in VASP, 2 runs (174 to 175 atoms): 604 to 653 s each on 16 vCPUs (AMD EPYC).", "LAK ground state, with core levels and field gradients, in VASP (175 atoms): 641 s on 16 vCPUs (AMD EPYC).", "HSE06 ground state, with core levels and field gradients, in VASP (175 atoms): 3,030 s on 16 vCPUs (AMD EPYC)."]}